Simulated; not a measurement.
{"formula": "PbBi2Te2S2", "space_group": "R-3m", "property": "refractive index and optical absorption", "method": {"name": "r²SCAN+rVV10 by independent particles, moved to HSE06's gap, without excitons, local fields, phonons or spin–orbit coupling", "program": "dft", "known_error": "In our test on PbTe, whose gap spin–orbit coupling nearly closes, this method falsely made it a solar cell of 28% efficiency."}, "notes": ["The onsets share the error of HSE06's gap. In our tests on 56 compounds of Tl, Pb or Bi, HSE06 without spin–orbit coupling missed the measured gap by 0.5 eV on average, and was usually too wide.", "Coordinates of k are in the reciprocal axes of the conventional cell.", "The remaining notes are on the crystal's structure and ground state.", "The ground state's two gaps alone don't show whether spin–orbit coupling has inverted the bands.", "Without spin–orbit coupling, the gap in r²SCAN+rVV10 of a compound of Pb, Bi or Po can be far wider than the real one, as it is in PbTe and Bi₂Te₃.", "With spin–orbit coupling a gap in r²SCAN+rVV10 is usually too narrow, unless the bands are inverted, so it needn't be nearer the real one than the gap without."], "caution": "Some of these results are doubtful; see the notes after them.", "values": {"refractive_index_at_long_wavelengths": 4.08, "electronic_permittivity": 16.6, "refractive_index_at_589_nm": 5.58, "refractive_index_at_589_nm_by_polarisation": {"across c": 5.95, "along c": 4.76}, "birefringence_at_long_wavelengths": 0.215, "birefringence_at_589_nm": 1.189, "abbe_number": null, "onset_of_direct_absorption_at_1_per_μm_eV": 1.3, "onset_above_band_gap_eV": 0.48, "onset_of_direct_absorption_at_10_per_μm_eV": 1.82, "direct_absorption_at_589_nm_per_μm": 22, "efficiency_of_an_ideal_solar_cell_0.5_μm_thick_by_direct_absorption_percent": 19.8}, "structure": {"cell": {"a": 4.242, "c": 40.772}, "sites": [["Pb", "3a", 0, 0, 0], ["Bi", "6c", 0, 0, 0.4177], ["Te", "6c", 0, 0, 0.1279], ["S", "6c", 0, 0, 0.2919]], "relaxed_in": "r²SCAN+rVV10", "starting_structure": "a calculated one from the Open Quantum Materials Database"}, "ground_state": {"method": "r²SCAN+rVV10", "program": "dft", "energy_above_hull_meV_per_atom": 0, "magnetic_order": "none"}, "notes_on_the_results": {"notes": ["Spin–orbit coupling takes much of HSE06's gap, so this spectrum, which lacks it, may be far from the real one.", "Every transition is moved up by 0.19 eV, which makes the least direct gap 0.82 eV, as in HSE06. That is also its band gap.", "The transition across r²SCAN+rVV10's least direct gap, at the zone-boundary point k = (0, 0, 1.5), is weak: its Kane energy 2|p|²/m is 0.98 eV, as a mean over polarisations (0.00 across c and 2.9 along c). The first transition at that point whose mean Kane energy is 1 eV or more lies 0.88 eV higher.", "Direct absorption that is under 1 per μm, but can still matter in a thick piece, begins at the least direct gap of 0.82 eV.", "Some polarisation reaches 1 per μm at 1.11 eV, and at 1.34 eV all of them do, a spread of 0.23 eV. By axis, it is first reached at 1.34 eV across c and 1.11 eV along c.", "Up to 8 eV, the mean ε₂, smoothed by 0.1 eV, has a peak of 45 at 2.9 eV.", "Light of 589 nm lies above the direct gap, so the index there is the real part of a complex one, which we haven't tested and which can change fast with the wavelength. The mean index rises by 0.6056 from 656 to 486 nm, for an Abbe number of 7.6, which doesn't count, since the crystal absorbs at or near those wavelengths.", "Sunlight (AM1.5G) offers 53.1 mA/cm² above the band gap of 0.82 eV, of which a film 500 nm thick on a mirror, with no reflection at its front, absorbs 40.3. With only the radiative loss of a perfect absorber with that gap, a film's efficiency would be 19.8%.", "Local fields would lower the index and the absorption most for light polarised perpendicular to its layers. In our tests on four layered semiconductors, that index less the one within the layers was 0.2 to 0.6 too high, so a large birefringence may be half the real one, and a small one many times too small or of the wrong sign. If p, d or f levels of Pb, Bi and Te form a band edge, spin–orbit coupling mixes them, which can brighten a weak or forbidden transition, though not one that parity forbids, and can shrink the spread between polarisations.", "Spin–orbit coupling, which is left out, leaves little or no band gap, and may move the onsets too. A solar cell's efficiency could be far from this one."]}, "run_times": {"this_property": ["HSE06 single point with band energies (7 atoms, 100 k-points, bands at 4 k-points): 38 s on 16 vCPUs (Intel Xeon).", "r²SCAN+rVV10 single point with independent-particle optics (7 atoms, 100 k-points, 82 bands, k·p interpolation between the k-points): 41 s on 4 vCPUs (Intel Xeon).", "r²SCAN+rVV10 single point with independent-particle optics (7 atoms, 100 k-points, 1 k-point for the optics, 12 empty bands): 29 s on 4 vCPUs (Intel Xeon).", "Together these used 15 vCPU-minutes."]}}